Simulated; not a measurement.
{"formula": "Y2Ni2In", "space_group": "Cmmm", "property": "electric field gradients and quadrupole couplings", "method": {"name": "r²SCAN", "program": "our DFT code", "known_error": "In our tests on 74 crystals, 83 quadrupole couplings of various elements lay typically 10% from the measured ones, and within 25% four times in five, though small ones can be far off."}, "notes": ["The gradients are for atoms at rest. Vzz is the tensor's principal value of largest size. A coupling is the size of eQVzz/h, for the isotope's tabulated quadrupole moment Q (Stone, IAEA, INDC(NDS)-0833, 2021).", "Spin–orbit coupling is left out, which can move the gradients at and beside In. In our tests it moved some heavy elements' by next to nothing, and Bi's in Bi₂Se₃ by over half.", "The gradient at Ni is less sure than the known error says. In our repeats of gradients over 0.3 × 10²¹ V/m² that passed our other checks, our DFT code's and VASP's sizes differed by over a quarter at 17 of 48 sites of Ni and 12 of 44 of Ir, against 4% of all others."], "caution": "Some of these results are doubtful; see the notes after them.", "values": {"sites": {"Y": {"Vzz_1e21_V_per_m2": -1.8, "asymmetry": 0.35}, "Ni": {"Vzz_1e21_V_per_m2": 5.06, "asymmetry": 0.65, "isotope": "61Ni", "quadrupole_coupling_size_MHz": 19.8, "highest_NQR_line_MHz": 10.6}, "In": {"Vzz_1e21_V_per_m2": -12.1, "asymmetry": 0.18, "Vzz_axis": "along b (towards a neighbouring Ni)", "isotope": "115In", "quadrupole_coupling_size_MHz": 227, "highest_NQR_line_MHz": 37.7}}}, "structure": {"cell": {"a": 3.868, "b": 14.222, "c": 3.697}, "sites": [["Y", "4i", 0, 0.1374, 0], ["Ni", "4j", 0, 0.2995, 0.5], ["In", "2c", 0.5, 0, 0.5]], "relaxed_in": "r²SCAN", "starting_structure": "a calculated one from the Materials Project"}, "ground_state": {"method": "r²SCAN", "program": "our DFT code", "energy_above_hull_meV_per_atom": 0, "magnetic_order": "none"}, "notes_on_the_results": {"notes": ["By Löwdin's projections, In's p orbital along the axis of Vzz holds 0.93 electrons, and the two across it 0.78 each on average. These counts move charge from anions to cations, so they compare only between sites with like neighbours, and to about 0.03 electron. So small an imbalance says little about the gradient.", "At Y and Ni, a coarser mesh of k-points may change the gradient by up to a quarter, or by 0.04 × 10²¹ V/m² where it is small."]}, "run_times": {"this_property": ["Our DFT code, r²SCAN single point with electric field gradients (5 atoms, 3,822 k-points): 20 s on 16 vCPUs (Intel Xeon).", "Our DFT code, r²SCAN single point with electric field gradients (5 atoms, 1,872 k-points): 24 s on 4 vCPUs (AMD EPYC).", "Our DFT code, r²SCAN single point (5 atoms, 880 k-points): 19 s on 4 vCPUs (AMD EPYC).", "Together these used 8.2 vCPU-minutes."]}}